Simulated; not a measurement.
{"formula": "AlTi2Te4", "space_group": "C2/m", "property": "magnetocrystalline anisotropy and orbital moments", "method": {"name": "r²SCAN with spin–orbit coupling, in the projected form, by second variation, summed by tetrahedra", "program": "dft", "known_error": "On 20 ferromagnetic metals in our tests, given their measured structures and orders, it had the measured easy direction for 16 and the anisotropy constant within a factor of two for 10, but another order can reverse its sign. r²SCAN has no unique form for spins that can tilt. On 60 random magnets with small cells, in the DFT code but with smearing, older PAW data and coarser k-meshes, the spin–orbit part in its multicollinear form, which we trust less, differed from the projected form's by a median of 21%, and had the other sign for 6. In the projected form, second variation came within 10% of self-consistent runs for 56 of the 58 of those that had both."}, "notes": ["The anisotropy is for 0 K, and includes the dipolar energy. We haven't tested the orbital moments against measurements.", "An element's sites are numbered as they come in the structure.", "The remaining notes are on the crystal's structure and ground state.", "r²SCAN can give a metal moments that are too large, or that the real one lacks, and can choose the wrong order."], "structure": {"cell": {"a": 14.711, "b": 3.952, "c": 7.019, "beta": 119.1}, "sites": [["Al", "2a", 0, 0, 0], ["Ti", "4i", 0.2542, 0, 0.2049], ["Te", "4i", 0.1079, 0, 0.7685], ["Te", "4i", 0.365, 0, 0.7016]], "relaxed_in": "r²SCAN", "starting_structure": "a calculated one from the Alexandria database"}, "values": {"anisotropy_constant_MJ_per_m3": 0.087, "anisotropy_energy_meV_per_magnetic_atom": 0.048, "easy_axis": "b", "hard_axis": "[403]", "direction_is_clear_of_the_k_point_error": true, "spin_magnetisation_T": 0.18, "orbital_moments_μB": {"spins along b": {"Ti": -0.009, "Te1": 0.006, "Te2": 0.003}, "spins along [0.07 0 1]": {"Ti": -0.005, "Te1": 0.005, "Te2": 0.002}}}, "ground_state": {"method": "r²SCAN", "program": "dft", "energy_above_hull_meV_per_atom": 96, "magnetic_order": "ferromagnetic"}, "notes_on_the_results": {"notes": ["Spin–orbit coupling is added to the collinear state by second variation. In r²SCAN the spin moments within atomic spheres are Ti 1.14, Te1 −0.05 μB.", "The easiest direction is b. Spins along [0.07 0 1] cost 0.048 meV per magnetic atom more, and along [403], the hardest, 0.313. The barrier between the first two is K = 0.087 MJ/m³, to within about 0.010 from the k-points and how they are summed.", "In meV per magnetic atom, the energy along [0.07 0 1] less that along b is made of +0.051 from spin–orbit coupling in second variation with smearing, −0.003 from removing the smearing and +0.001 from the dipolar fields between the atoms (without a sample's shape). Half the change in each element's spin–orbit energy is Al +0.000, Ti +0.025, Te +0.028. That splits what two elements cause together equally between them, and would add up to the first part if second order were exact.", "Orbital moments are means over a site's atoms, projected on orthogonalised (Löwdin) atomic orbitals, in second variation, and positive where parallel to the atom's spin.", "The anisotropy field 2|K|/M would be 1.19 T and the hardness 1.80, but no field, magnetic hardness or energy product is given as a value where μ₀M is under 0.2 T.", "The dipolar part is summed over the spin density of the run without spin–orbit coupling. It leaves out each atom's field on itself, taking an atom to be all the points that lie nearest to it. With touching spheres as the atoms, it would be +0.000 meV per magnetic atom, in place of +0.001.", "In its projected form, r²SCAN sees the spin density only along the direction that is being tested, so a tilt of the spins away from that direction has no exchange field.", "The finest k-mesh has 1,920 points. The directions' energies are summed on it by tetrahedra, which have no smearing but converge more slowly with the k-mesh. The density, the spin and orbital moments and the elements' shares have a Gaussian smearing of 0.1 eV. The PAW data and the cutoff, of 396 eV, are the defaults of the DFT code."]}, "run_times": {"this_property": ["r²SCAN single point (7 atoms, 240 k-points, spin-polarised): 18 s on 4 vCPUs (Intel Xeon).", "NumPy and SciPy, dipolar sum over the spin density: 4 s on 4 vCPUs (Intel Xeon).", "r²SCAN single point with force-theorem magnetic anisotropy, continued from the converged state (7 atoms, 240 k-points, 1,920-point k-mesh for the non-self-consistent bands, spin-polarised): 3.2 min on 4 vCPUs (Intel Xeon).", "Together these used 14 vCPU-minutes."]}}